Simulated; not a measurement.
{"series": "Permittivity and gap: anatase TiO₂ with 1 Zr for Ti in 8 formula units, as a (101) film under biaxial strain", "what_changes": "the strain", "about": "These values are gathered from the members' own records, and the series may have further members that aren't given here. A pair of members is compared in the methods that have both. The methods disagree on it if two put it in opposite orders, each by more than any stated margin, and it's otherwise too close to tell if one is within that margin. Signs are counted likewise. A percentage is null where the mean size is within the margin. Agreement between methods doesn't show that they're right.", "quantities": [{"quantity": "1000 over the static permittivity normal to the film", "methods_and_checks": ["DFT in VASP at 0 K, in small ordered cells, from structures that the learned potential PET-MAD proposed. Each functional has its own relaxations. A ferroelectric cell's permittivity is that of one frozen domain. So a dopant or strain that makes it more polar can lower it here, and yet raise it at room temperature, by bringing the Curie point nearer. No such permittivity has a check against measurements. Of the checks against measurements that bear on such cells, r²SCAN+rVV10 passed 1 and missed 4, as the members' records say. It missed the check of changes with doping and alloying. A doped cell is one arrangement in one shape of cell, either of which can decide the sign of a change."], "members": [{"member": "−2%", "note": "By formal charges, its ions' shifts give a polarisation in µC/cm² of 1.8 in r²SCAN+rVV10, 2 in PBEsol and 1.6 in the LDA. Its own record lists a doubt.", "r²SCAN+rVV10": 15.4, "PBEsol": 13.7, "LDA": 16.1}, {"member": "0%", "r²SCAN+rVV10": 13.9, "PBEsol": 11.7, "LDA": 17.2}, {"member": "+2%", "note": "By formal charges, its ions' shifts give a polarisation in µC/cm² of 2.1 in r²SCAN+rVV10, 2.4 in PBEsol and 1.6 in the LDA. Its own record lists a doubt.", "r²SCAN+rVV10": 18.4, "PBEsol": 17.1, "LDA": 21.7}], "agreement": {"margin": 0.4, "all methods": {"on_each_member's_sign": {"agree": 3, "disagree": 0}, "on_each_pair's_order": {"agree": 2, "disagree": 1}}, "PBEsol against r²SCAN+rVV10": {"on_each_member's_sign": {"agree": 3, "disagree": 0}, "on_each_pair's_order": {"agree": 3, "disagree": 0}, "mean_difference": -1.73, "mean_absolute_difference_as_percent_of_the_mean_size": 10.9, "mean_absolute_difference_in_changes_between_members_as_percent_of_their_mean_size": 20.0}, "LDA against r²SCAN+rVV10": {"on_each_member's_sign": {"agree": 3, "disagree": 0}, "on_each_pair's_order": {"agree": 2, "disagree": 1}, "mean_difference": 2.43, "mean_absolute_difference_as_percent_of_the_mean_size": 15.3, "mean_absolute_difference_in_changes_between_members_as_percent_of_their_mean_size": 57.8}}}, {"quantity": "1000 over the mean static permittivity", "methods_and_checks": ["DFT in VASP at 0 K, in small ordered cells, from structures that the learned potential PET-MAD proposed. Each functional has its own relaxations. A ferroelectric cell's permittivity is that of one frozen domain. So a dopant or strain that makes it more polar can lower it here, and yet raise it at room temperature, by bringing the Curie point nearer. No such permittivity has a check against measurements. Of the checks against measurements that bear on such cells, r²SCAN+rVV10 passed 1 and missed 4, as the members' records say. It missed the check of changes with doping and alloying. A doped cell is one arrangement in one shape of cell, either of which can decide the sign of a change."], "members": [{"member": "−2%", "note": "By formal charges, its ions' shifts give a polarisation in µC/cm² of 1.8 in r²SCAN+rVV10, 2 in PBEsol and 1.6 in the LDA. Its own record lists a doubt.", "r²SCAN+rVV10": 22.8, "PBEsol": 21.0, "LDA": 24.1}, {"member": "0%", "r²SCAN+rVV10": 16.3, "PBEsol": 13.9, "LDA": 19.8}, {"member": "+2%", "note": "By formal charges, its ions' shifts give a polarisation in µC/cm² of 2.1 in r²SCAN+rVV10, 2.4 in PBEsol and 1.6 in the LDA. Its own record lists a doubt.", "r²SCAN+rVV10": 16.4, "PBEsol": 15.1, "LDA": 14.4}], "agreement": {"margin": 0.4, "all methods": {"on_each_member's_sign": {"agree": 3, "disagree": 0}, "on_each_pair's_order": {"agree": 2, "disagree": 1}}, "PBEsol against r²SCAN+rVV10": {"on_each_member's_sign": {"agree": 3, "disagree": 0}, "on_each_pair's_order": {"agree": 2, "disagree": 0, "too_close_to_tell": 1}, "mean_difference": -1.83, "mean_absolute_difference_as_percent_of_the_mean_size": 9.9, "mean_absolute_difference_in_changes_between_members_as_percent_of_their_mean_size": 16.9}, "LDA against r²SCAN+rVV10": {"on_each_member's_sign": {"agree": 3, "disagree": 0}, "on_each_pair's_order": {"agree": 2, "disagree": 0, "too_close_to_tell": 1}, "mean_difference": 0.933, "mean_absolute_difference_as_percent_of_the_mean_size": 12.3, "mean_absolute_difference_in_changes_between_members_as_percent_of_their_mean_size": 84.6}}}, {"quantity": "the permittivity between fields of ±1 MV/cm normal to the film", "methods_and_checks": ["DFT in VASP at 0 K, in small ordered cells, from structures that the learned potential PET-MAD proposed. Each functional has its own relaxations. Of the checks against measurements that bear on such cells, r²SCAN+rVV10 passed none and missed 1, as the members' records say. A doped cell is one arrangement in one shape of cell, either of which can decide the sign of a change."], "members": [{"member": "−2%", "note": "Its own record lists a doubt.", "r²SCAN+rVV10": 68.3, "PBEsol": 82.5, "LDA": 62.8}, {"member": "0%", "r²SCAN+rVV10": 66.6, "PBEsol": 74.0, "LDA": 56.8}, {"member": "+2%", "note": "Its own record lists a doubt.", "r²SCAN+rVV10": 53.4, "PBEsol": 56.9, "LDA": 45.8}], "agreement": {"margin": 1.9, "all methods": {"on_each_member's_sign": {"agree": 3, "disagree": 0}, "on_each_pair's_order": {"agree": 2, "disagree": 0, "too_close_to_tell": 1}}, "PBEsol against r²SCAN+rVV10": {"on_each_member's_sign": {"agree": 3, "disagree": 0}, "on_each_pair's_order": {"agree": 2, "disagree": 0, "too_close_to_tell": 1}, "mean_difference": 8.37, "mean_absolute_difference_as_percent_of_the_mean_size": 13.3, "mean_absolute_difference_in_changes_between_members_as_percent_of_their_mean_size": 71.8}, "LDA against r²SCAN+rVV10": {"on_each_member's_sign": {"agree": 3, "disagree": 0}, "on_each_pair's_order": {"agree": 2, "disagree": 0, "too_close_to_tell": 1}, "mean_difference": -7.63, "mean_absolute_difference_as_percent_of_the_mean_size": 12.2, "mean_absolute_difference_in_changes_between_members_as_percent_of_their_mean_size": 28.9}}}, {"quantity": "the gap, in eV", "methods_and_checks": ["DFT in VASP at 0 K, in small ordered cells, from structures that the learned potential PET-MAD proposed. Each functional has its own relaxations, but for the hybrids and any G₀W₀, which are on the r²SCAN+rVV10 structures. Of the checks against measurements that bear on such cells, HSE06 passed 1 and missed none, as the members' records say. A doped cell is one arrangement in one shape of cell, either of which can decide the sign of a change."], "members": [{"member": "−2%", "note": "Its own record lists a doubt.", "r²SCAN+rVV10": 2.62, "PBEsol": 2.23, "LDA": 2.21, "HSE06": 3.77, "dielectric-dependent hybrid": 3.67}, {"member": "0%", "r²SCAN+rVV10": 2.54, "PBEsol": 2.15, "LDA": 2.12, "HSE06": 3.68, "dielectric-dependent hybrid": 3.56}, {"member": "+2%", "note": "Its own record lists a doubt.", "r²SCAN+rVV10": 2.59, "PBEsol": 2.21, "LDA": 2.16, "HSE06": 3.74, "dielectric-dependent hybrid": 3.63}], "agreement": {"margin": 0.02, "all methods": {"on_each_member's_sign": {"agree": 3, "disagree": 0}, "on_each_pair's_order": {"agree": 2, "disagree": 0, "too_close_to_tell": 1}}, "PBEsol against r²SCAN+rVV10": {"on_each_member's_sign": {"agree": 3, "disagree": 0}, "on_each_pair's_order": {"agree": 2, "disagree": 0, "too_close_to_tell": 1}, "mean_difference": -0.387, "mean_absolute_difference_as_percent_of_the_mean_size": 15.0, "mean_absolute_difference_in_changes_between_members_as_percent_of_their_mean_size": 12.5}, "LDA against r²SCAN+rVV10": {"on_each_member's_sign": {"agree": 3, "disagree": 0}, "on_each_pair's_order": {"agree": 3, "disagree": 0}, "mean_difference": -0.42, "mean_absolute_difference_as_percent_of_the_mean_size": 16.3, "mean_absolute_difference_in_changes_between_members_as_percent_of_their_mean_size": 25.0}, "HSE06 against r²SCAN+rVV10": {"on_each_member's_sign": {"agree": 3, "disagree": 0}, "on_each_pair's_order": {"agree": 3, "disagree": 0}, "mean_difference": 1.15, "mean_absolute_difference_as_percent_of_the_mean_size": 44.4, "mean_absolute_difference_in_changes_between_members_as_percent_of_their_mean_size": 12.5}, "dielectric-dependent hybrid against r²SCAN+rVV10": {"on_each_member's_sign": {"agree": 3, "disagree": 0}, "on_each_pair's_order": {"agree": 3, "disagree": 0}, "mean_difference": 1.04, "mean_absolute_difference_as_percent_of_the_mean_size": 40.1, "mean_absolute_difference_in_changes_between_members_as_percent_of_their_mean_size": 37.5}}}]}